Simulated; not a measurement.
{"material": "amorphous TeO₂", "defect": "O vacancy", "method": "These results are calculated by density functional theory, in the hybrid HSE06 unless a key names another functional. The film is modelled by 6 periodic cells, with no surface, which were chosen from 8 for a low energy and a wide gap. First the learned potential PET-MAD-S 1.6 quenched them from the melt at about 50 K/ps, with springs to keep hot anions from pairing. r²SCAN then aged each by keeping whichever of over 100 local disturbances lowered it, and r²SCAN+rVV10 relaxed it to zero stress. Plain r²SCAN then relaxed its atoms once more. Each site is a random O atom of a cell. The film only relaxes about the defect, and isn't melted or annealed with it. The search can move the defect by a bond or more, and to another place at each charge. Our plane-wave PAW DFT code relaxed each charge at fixed volume and spin, first in r²SCAN (500 eV) from distorted starts and from the neighbouring charges' structures, and then in HSE06 (450 eV) from the best of those, at Γ. Spin–orbit coupling and zero-point motion are left out. Charged cells have Kumagai and Oba's correction, and vertical levels that of Gake et al., both in our own code, with the film's dielectric constants from perturbation theory in r²SCAN, at Γ in one to three of its cells.", "known_error": "In our tests, mostly on vacancies, H and main-group guests in oxides and nitrides, a site's thermodynamic level in HSE06 moved by 0.05 eV in VASP at the same structures (root mean square), by 0.2 in a cell four times as large, and by 0.2 with 60% more starts, which moved a mean of six sites by 0.1. Most hardly moved, and a few by 1 eV or more. Those starts moved HSE06's vertical levels by 0.4 eV, and formation energies in both HSE06 and r²SCAN by 0.2, apart from two sites in Si₃N₄. Where we compared them, HSE06's gaps of such cells lay from about 1.5 eV under measured ones (SiO₂ and AlN) to about 1 over (Nb₂O₅), so whether a level near an edge is in a real film's gap isn't settled.", "check_against_measurements": "In HSE06, eleven vertical levels in amorphous oxides were 0.9 eV from measured absorption, photoemission and detrapping energies (root mean square), which misses our bar of 0.6, though an absorption also has the attraction that these leave out. The error in a change was 1.2 eV, against 2.1 for predicting none. HSE06's thermodynamic levels in two silicate glasses failed against redox potentials in melts: under 80% of pairs were in order, and changes were worse than predicting none. A melt compensates each charge and these cells don't, and the errors follow the defect's charge, by about 1 eV for each unit.", "definitions": "A level is the Fermi level at which two relaxed charges are equal in energy, whatever barrier lies between them. A vertical level keeps the atoms of its first charge, and has no attraction between electron and hole. Each method's edges are its own highest filled and lowest empty levels of the same cell with nothing added. They can be tail states, and they and the film's own traps can lie on the miscoordinated atoms that a fast quench leaves. U is the level at which a charge gains an electron less that at which it loses one. It is given only at sites where every carrier is on or beside the defect, so its mean needn't be the difference of the mean levels. A carrier counts as spread if under about half of it lies in a sphere of 15 atoms' volume. So small a cell can't hold a shallow, hydrogen-like state. A state with no unpaired electron is spin-restricted. Each method has its own state of each charge, which is the lowest that it found, except that one with a spread carrier has to be 0.7 eV lower to count, and one with a carrier trapped elsewhere 0.5 eV. Charges that weren't tried can be lower, as the film itself can trap further carriers. A bond is any contact within 0.45 Å of the covalent radii's sum that no third atom bridges at over 80°. Formation energies have the Fermi level at the method's own valence edge, and exchange atoms with O₂ molecules. They leave out what the glass itself gained, where undoing the defect shows a gain. That as first relaxed is of the vacancy where it was made, with no search. An atom's spin or share is that in its Voronoi cell.", "charges_tried": ["+2", "+1", "0", "−1", "−2"], "site": "2 of 6", "place_angstrom": [11.09, 0.78, 5.24], "bonds_of_the_O_that_was_there_in_r2scan": "Te at 1.85, Te at 2.15 Å", "the_host_cells_atoms_by_number_of_bonds_in_r2scan": {"O": {"1": 3, "2": 61, "3": 4}, "Te": {"3": 4, "4": 23, "5": 7}}, "structure_before_relaxing_made_from_the_r2scan_host": {"lattice_angstrom": [[11.875, -0.274, -0.096], [-0.276, 11.321, -0.369], [-0.094, -0.368, 12.148]], "positions_angstrom": {"O1": [9.17, 8.44, 3.34], "O2": [10.8, 4.76, 4.4], "O3": [7.98, 9.29, 10.76], "O4": [1.72, 1.35, 4.71], "O5": [10.44, 8.82, 9.7], "O6": [8.08, 7.05, 5.63], "O7": [1.74, 7.91, 6.35], "O8": [5.51, 1.97, 8.51], "O9": [10.52, 5.66, -0.03], "O10": [5.07, 6.72, 0.19], "O11": [6.28, 2.93, 11.0], "O12": [9.37, 10.06, 1.0], "O13": [4.17, 10.46, 2.33], "O14": [7.7, 7.61, 0.22], "O15": [1.58, 10.62, 2.7], "O16": [9.9, 0.14, 11.17], "O17": [0.99, 3.22, 6.39], "O18": [2.23, 3.52, 2.5], "O19": [8.88, -0.44, 8.78], "O20": [7.36, 4.9, 0.74], "O21": [0.76, 5.77, 2.8], "O22": [0.25, 9.66, 0.37], "O23": [8.53, 2.53, 0.25], "O24": [11.3, 3.49, 1.81], "O25": [9.16, 2.51, 4.29], "O26": [6.37, 0.88, 1.3], "O27": [0.35, 1.1, 0.58], "O28": [8.55, 2.21, 9.59], "O29": [0.3, 5.45, 7.47], "O30": [3.61, 11.14, 4.86], "O31": [8.28, 4.85, 3.25], "O32": [1.96, 0.86, 10.49], "O33": [6.3, 7.31, 8.41], "O34": [2.4, 10.84, -0.3], "O35": [9.06, -0.07, 3.71], "O36": [6.24, 4.85, 7.01], "O37": [5.52, 9.55, 0.29], "O38": [9.56, 2.47, 6.93], "O39": [11.2, 7.95, 7.11], "O40": [9.17, 9.71, 5.78], "O41": [3.91, 3.78, 5.82], "O42": [6.52, 9.47, 6.56], "O43": [0.54, 4.77, 10.27], "O44": [11.07, 10.39, 7.67], "O45": [6.29, 0.84, 3.87], "O46": [3.74, 2.68, 10.6], "O47": [1.04, 10.4, 5.82], "O48": [3.45, 1.93, 0.84], "O49": [1.85, 7.15, 0.04], "O50": [6.03, 10.06, 9.38], "O51": [10.93, 2.6, 11.46], "O52": [3.94, 6.44, 6.24], "O53": [4.9, 3.08, 2.72], "O54": [6.54, 3.3, 4.79], "O55": [8.67, 6.76, 9.83], "O56": [5.05, 7.75, 4.2], "O57": [4.21, 10.77, 7.48], "O58": [4.13, 5.55, 2.65], "O59": [2.5, 7.72, 3.89], "O60": [6.91, 4.81, 9.49], "O61": [3.84, 7.98, 10.49], "O62": [1.45, 7.14, 9.38], "O63": [10.05, 4.32, 8.85], "O64": [6.67, 6.88, 2.59], "O65": [2.94, 1.52, 7.27], "O66": [0.37, 8.28, 2.51], "O67": [1.61, 5.4, 5.06], "Te68": [2.08, 4.7, 6.76], "Te69": [0.09, 4.82, 0.13], "Te70": [6.03, 10.66, 1.96], "Te71": [0.67, 7.16, 4.13], "Te72": [8.23, 6.32, 1.64], "Te73": [4.78, 7.26, 2.29], "Te74": [3.58, 8.12, 5.48], "Te75": [1.05, 1.15, 6.46], "Te76": [11.56, 5.77, 9.03], "Te77": [0.85, 9.36, 7.4], "Te78": [3.68, 0.81, 11.28], "Te79": [3.72, 3.85, 1.44], "Te80": [10.1, 9.98, 2.67], "Te81": [9.26, 0.92, 5.47], "Te82": [10.19, 2.45, 8.7], "Te83": [7.76, 8.7, 4.92], "Te84": [10.34, 1.6, 0.57], "Te85": [5.13, 3.48, 9.51], "Te86": [4.66, 0.97, 6.77], "Te87": [5.34, 4.9, 5.34], "Te88": [9.64, 9.16, 7.8], "Te89": [7.59, 5.99, 8.17], "Te90": [9.02, 4.38, 4.88], "Te91": [9.47, 8.36, -1.06], "Te92": [6.72, 2.46, 2.99], "Te93": [8.04, -0.22, 10.44], "Te94": [0.83, -0.55, 11.47], "Te95": [0.47, 3.98, 3.51], "Te96": [8.08, 3.63, 11.23], "Te97": [1.73, 9.13, 1.4], "Te98": [5.32, 9.12, 7.94], "Te99": [5.81, 7.73, 11.31], "Te100": [2.72, 6.45, 10.64], "Te101": [3.21, 0.54, 3.6]}}, "gap_in_hse06_ev": 3.9, "gap_in_r2scan_ev": 3.06, "levels": [{"charges": "+2/+1", "above_valence_edge_in_hse06_ev": 2.13, "below_conduction_edge_in_hse06_ev": 1.77, "above_valence_edge_in_r2scan_ev": 1.67}, {"charges": "+1/0", "above_valence_edge_in_hse06_ev": 1.98, "below_conduction_edge_in_hse06_ev": 1.91, "above_valence_edge_in_r2scan_ev": 1.55}, {"charges": "0/−1", "above_valence_edge_in_hse06_ev": 3.18, "below_conduction_edge_in_hse06_ev": 0.72, "above_valence_edge_in_r2scan_ev": 2.54}, {"charges": "−1/−2", "above_valence_edge_in_hse06_ev": 2.5, "below_conduction_edge_in_hse06_ev": 1.39, "above_valence_edge_in_r2scan_ev": 2.03}, {"charges": "+2/0", "above_valence_edge_in_hse06_ev": 2.05, "below_conduction_edge_in_hse06_ev": 1.84, "above_valence_edge_in_r2scan_ev": 1.61}, {"charges": "0/−2", "above_valence_edge_in_hse06_ev": 2.84, "below_conduction_edge_in_hse06_ev": 1.05, "above_valence_edge_in_r2scan_ev": 2.29}], "vertical_levels": [{"from_charge": "+1", "to_charge": "+2", "above_valence_edge_in_hse06_ev": 0.01, "below_conduction_edge_in_hse06_ev": 3.89}, {"from_charge": "+1", "to_charge": "0", "above_valence_edge_in_hse06_ev": 3.0, "below_conduction_edge_in_hse06_ev": 0.89}, {"from_charge": "0", "to_charge": "+1", "above_valence_edge_in_hse06_ev": 1.01, "below_conduction_edge_in_hse06_ev": 2.89}, {"from_charge": "−1", "to_charge": "0", "above_valence_edge_in_hse06_ev": 1.45, "below_conduction_edge_in_hse06_ev": 2.44}, {"from_charge": "−1", "to_charge": "−2", "above_valence_edge_in_hse06_ev": 3.42, "below_conduction_edge_in_hse06_ev": 0.47}, {"from_charge": "−2", "to_charge": "−1", "above_valence_edge_in_hse06_ev": 1.55, "below_conduction_edge_in_hse06_ev": 2.35}], "u_by_charge_in_hse06_ev": {"+1": -0.15, "0": 1.2, "−1": -0.67}, "neutral_formation_energy_as_first_relaxed_in_hse06_ev": 2.17, "neutral_formation_energy_as_first_relaxed_in_r2scan_ev": 2.4, "states_in_hse06": [{"charge": "+2", "unpaired_electrons": 0, "lowest_of_the_charges_tried_at_fermi_levels": "below 2.05 eV", "formation_energy_in_hse06_ev": -2.02, "formation_energy_in_r2scan_ev": -0.9, "correction_included_in_hse06_ev": 0.05, "O_atoms_that_moved_over_1.2_angstrom_and_may_have_moved_the_defect": 1, "unpaired_electrons_tried_in_either_method": [0], "starts": {"HSE06": 1, "r²SCAN": 11}, "largest_force_ev_per_angstrom": 0.023, "relaxed_positions_of_atoms_that_moved_over_0.15_angstrom": {"O4": [1.77, 1.58, 4.64], "O7": [1.4, 8.8, 6.17], "O8": [5.6, 2.08, 8.37], "O10": [4.95, 6.87, 0.28], "O12": [9.22, 9.98, 1.03], "O17": [0.79, 2.97, 6.78], "O19": [9.05, -0.46, 8.79], "O22": [0.09, 9.71, 0.57], "O30": [3.4, 11.2, 4.93], "O32": [2.07, 0.64, 10.62], "O34": [2.3, 10.62, -0.01], "O39": [11.15, 7.66, 7.45], "O41": [4.04, 3.61, 5.87], "O44": [11.16, 10.14, 7.49], "O46": [3.8, 2.57, 10.46], "O47": [-1.03, 12.37, 5.13], "O49": [1.72, 7.45, -0.1], "O50": [6.13, 10.16, 9.3], "O52": [3.28, 6.49, 6.5], "O56": [4.89, 7.53, 4.39], "O59": [2.36, 7.66, 4.01], "O66": [0.2, 8.31, 2.63], "O67": [1.56, 5.02, 5.09], "Te71": [0.5, 7.17, 4.07], "Te74": [3.43, 8.07, 5.56], "Te75": [1.19, 1.18, 6.36], "Te77": [0.72, 9.08, 7.87], "Te87": [5.41, 4.71, 5.3], "Te94": [0.82, -0.6, 11.65], "Te100": [2.69, 6.63, 10.61]}}, {"charge": "+1", "unpaired_electrons": 1, "carriers": "on or beside the defect", "formation_energy_in_hse06_ev": 0.11, "formation_energy_in_r2scan_ev": 0.77, "correction_included_in_hse06_ev": 0.0, "O_atoms_that_moved_over_1.2_angstrom_and_may_have_moved_the_defect": 2, "atoms_with_most_spin": [{"atom": "Te80", "spin": 0.66, "from_where_the_vacancy_was_made_angstrom": 3.0, "bonds": "O at 1.87, O at 1.93 Å"}, {"atom": "O1", "spin": 0.13, "from_where_the_vacancy_was_made_angstrom": 4.4, "bonds": "Te at 1.87, Te at 2.24 Å"}], "unpaired_electrons_tried_in_either_method": [1], "starts": {"HSE06": 1, "r²SCAN": 19}, "largest_force_ev_per_angstrom": 0.041, "relaxed_positions_of_atoms_that_moved_over_0.15_angstrom": {"O3": [8.1, 9.38, 11.02], "O12": [8.91, 11.21, 3.3], "O22": [0.12, 9.72, 0.49], "O34": [2.29, 10.76, -0.18], "O35": [11.07, 0.78, 5.33], "O46": [3.81, 2.55, 10.6], "O50": [6.15, 9.93, 9.4], "O66": [0.33, 8.35, 2.64], "Te80": [10.29, 9.89, 3.01], "Te89": [7.49, 5.94, 8.06]}}, {"charge": "0", "unpaired_electrons": 0, "carriers": "on or beside the defect", "lowest_of_the_charges_tried_at_fermi_levels": "above 2.05 eV and below 2.84 eV", "formation_energy_in_hse06_ev": 2.09, "formation_energy_in_r2scan_ev": 2.32, "O_atoms_that_moved_over_1.2_angstrom_and_may_have_moved_the_defect": 2, "other_minima": [{"uncorrected_energy_over_this_in_hse06_ev": 0.09, "unpaired_electrons": 0}], "unpaired_electrons_tried_in_either_method": [0, 2], "starts": {"HSE06": 2, "r²SCAN": 34}, "largest_force_ev_per_angstrom": 0.046, "relaxed_positions_of_atoms_that_moved_over_0.15_angstrom": {"O1": [9.03, 8.32, 3.38], "O3": [8.06, 9.36, 10.97], "O12": [8.82, 11.23, 3.25], "O35": [11.09, 0.86, 5.26], "Te80": [10.1, 9.82, 2.69]}}, {"charge": "−1", "unpaired_electrons": 1, "carriers": "on or beside the defect", "formation_energy_in_hse06_ev": 5.27, "formation_energy_in_r2scan_ev": 4.87, "correction_included_in_hse06_ev": 0.12, "O_atoms_that_moved_over_1.2_angstrom_and_may_have_moved_the_defect": 1, "atoms_with_most_spin": [{"atom": "Te81", "spin": 0.36, "from_where_the_vacancy_was_made_angstrom": 2.0, "bonds": "O at 2.02, O at 2.03, O at 2.23 Å"}, {"atom": "Te75", "spin": 0.35, "from_where_the_vacancy_was_made_angstrom": 1.6, "bonds": "O at 1.90, O at 1.97 Å"}], "unpaired_electrons_tried_in_either_method": [1], "starts": {"HSE06": 1, "r²SCAN": 35}, "largest_force_ev_per_angstrom": 0.032, "relaxed_positions_of_atoms_that_moved_over_0.15_angstrom": {"O2": [10.87, 4.61, 4.61], "O4": [1.6, 1.45, 4.51], "O6": [7.89, 7.1, 5.71], "O7": [1.69, 7.45, 6.36], "O8": [5.68, 2.12, 8.39], "O9": [10.35, 5.65, 0.09], "O17": [0.55, 2.57, 6.8], "O19": [9.01, -0.45, 8.85], "O21": [0.85, 5.73, 3.05], "O25": [9.31, 2.42, 4.3], "O29": [0.57, 5.0, 7.68], "O30": [3.43, 11.26, 4.89], "O31": [8.52, 4.81, 3.16], "O32": [2.03, 0.77, 10.6], "O34": [2.34, 10.67, -0.18], "O38": [9.27, 2.53, 7.0], "O39": [11.13, 7.71, 7.22], "O40": [9.0, 9.71, 5.82], "O41": [4.25, 3.44, 5.81], "O42": [6.34, 9.56, 6.48], "O43": [0.56, 4.9, 10.48], "O44": [11.09, 10.22, 7.44], "O46": [3.85, 2.59, 10.47], "O47": [0.48, 9.43, 5.2], "O49": [1.87, 7.36, 0.01], "O50": [6.1, 10.2, 9.3], "O52": [3.93, 6.08, 6.2], "O53": [5.04, 3.15, 2.65], "O54": [6.81, 3.32, 4.65], "O56": [4.97, 7.59, 4.25], "O57": [4.14, 10.93, 7.53], "O65": [2.99, 1.78, 7.25], "O67": [1.74, 4.49, 5.24], "Te68": [2.07, 3.79, 6.92], "Te69": [-0.02, 4.9, 0.35], "Te71": [0.54, 7.39, 4.14], "Te74": [3.51, 7.78, 5.57], "Te75": [0.65, 0.77, 6.01], "Te76": [11.66, 5.63, 8.99], "Te77": [0.75, 9.1, 7.04], "Te81": [9.14, 0.84, 5.55], "Te85": [5.26, 3.56, 9.45], "Te95": [0.45, 3.98, 3.68], "Te98": [5.23, 9.3, 7.94]}}, {"charge": "−2", "unpaired_electrons": 0, "carriers": "on or beside the defect", "lowest_of_the_charges_tried_at_fermi_levels": "above 2.84 eV", "formation_energy_in_hse06_ev": 7.77, "formation_energy_in_r2scan_ev": 6.9, "correction_included_in_hse06_ev": 0.34, "O_atoms_that_moved_over_1.2_angstrom_and_may_have_moved_the_defect": 1, "unpaired_electrons_tried_in_either_method": [0], "starts": {"HSE06": 1, "r²SCAN": 29}, "largest_force_ev_per_angstrom": 0.023, "relaxed_positions_of_atoms_that_moved_over_0.15_angstrom": {"O1": [9.04, 8.41, 3.46], "O2": [10.9, 4.51, 4.61], "O4": [2.01, 1.68, 4.56], "O6": [7.8, 7.08, 5.71], "O7": [1.56, 7.55, 6.2], "O8": [5.65, 2.09, 8.43], "O9": [10.27, 5.68, 0.14], "O12": [9.16, 9.99, 1.1], "O15": [1.63, 10.8, 2.71], "O17": [0.49, 2.57, 6.53], "O18": [2.26, 3.53, 2.26], "O21": [0.77, 5.7, 2.94], "O22": [0.17, 9.84, 0.49], "O24": [11.14, 3.52, 1.76], "O26": [6.48, 0.79, 1.24], "O27": [0.37, 1.25, 0.62], "O29": [0.63, 4.92, 7.7], "O31": [8.53, 4.8, 3.17], "O35": [9.0, -0.13, 3.84], "O38": [9.19, 2.61, 7.02], "O39": [11.09, 7.84, 7.13], "O40": [8.93, 9.68, 5.84], "O41": [4.19, 3.43, 5.78], "O42": [6.27, 9.53, 6.5], "O43": [0.49, 5.03, 10.49], "O44": [10.97, 10.29, 7.39], "O46": [3.81, 2.6, 10.48], "O47": [0.23, 9.36, 4.95], "O48": [3.65, 1.89, 0.77], "O49": [1.79, 7.51, 0.0], "O52": [3.85, 6.08, 6.19], "O53": [5.05, 3.14, 2.63], "O54": [6.72, 3.35, 4.67], "O56": [4.93, 7.57, 4.24], "O57": [4.08, 10.87, 7.58], "O65": [2.97, 1.71, 7.26], "O67": [1.74, 4.54, 5.12], "Te68": [2.1, 3.65, 6.76], "Te69": [-0.09, 4.92, 0.33], "Te71": [0.5, 7.39, 4.14], "Te74": [3.44, 7.78, 5.54], "Te75": [0.44, 0.9, 5.46], "Te76": [11.69, 5.67, 8.89], "Te77": [0.6, 9.35, 6.81], "Te80": [9.96, 9.92, 2.73], "Te81": [9.08, 0.83, 5.65], "Te83": [7.56, 8.72, 4.95], "Te84": [10.37, 1.75, 0.65], "Te89": [7.5, 6.03, 8.03], "Te90": [9.04, 4.22, 4.86], "Te98": [5.18, 9.23, 7.97], "Te101": [3.36, 0.62, 3.58]}}]}